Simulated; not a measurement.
{"formula": "NbTe3O9", "space_group": "Cc", "property": "relaxed structure and formation energy", "method": {"name": "r²SCAN", "program": "our DFT code", "known_error": "On oxides and halides in our tests, it missed measured formation enthalpies by 0.07 eV per atom and volumes by 1% on average. Its competing phases and elements may have used any of our builds. Put on one zero, their energies agreed within 0.13 meV per atom in nine of ten, but about one magnetic run in fifty ended in another state."}, "notes": ["A learned potential took the relaxation's first steps, and DFT finished it. No distortion of lower symmetry was looked for, except any that an order of spins or orbitals brings, so the crystal may be unstable against one.", "The values with spin–orbit coupling rest on a further run, with no atom moved and the spins started along c. All the others leave it out. In our tests on six compounds, our DFT code and VASP differed by 0.01 eV per atom on average in the coupling's effect on the formation energy.", "The hull is built from a list of measured and predicted phases of these elements, in the same method. Most of those were relaxed by a learned potential and then loosely by DFT, which in a few left the potential's cell as it was.", "In our tests the cohesive energies of 22 transition metals missed by 0.4 eV per atom on average, and a compound carries its elements' errors in proportion.", "A label such as Te1 counts that element's sites, in the structure's order.", "The formation energy is relative to bcc Nb, trigonal Te and O₂ molecules.", "Our list of phases has no other structure of this formula, so none was compared.", "r²SCAN can choose the wrong magnetic order, or give one to a crystal that really has none."], "caution": "Some of these results are doubtful; see the notes after them.", "values": {"formation_energy_eV_per_atom": -1.438, "energy_above_hull_meV_per_atom": 99, "cohesive_energy_eV_per_atom": 4.42, "band_gap_eV": 0.67, "gap_is_direct": true, "least_direct_gap_eV": 0.67, "density_g_per_cm3": 5.26, "volume_Å3_per_atom": 15.04, "magnetic_order": "antiferromagnetic", "kind_of_order_is_decided_in_this_method": true, "net_moment_μB_per_formula_unit": 0.0, "formation_energy_with_spin_orbit_eV_per_atom": -1.425, "band_gap_with_spin_orbit_eV": 0.67, "dimensions_of_bonding": 3, "is_polar": true, "nearest_neighbours_Å": {"Nb–O": 1.79, "Te–O": 1.86}, "neighbours": {"Nb": "6 O at 1.79 to 2.21 Å [NbO₆ octahedron, uneven bonds, angles 79 to 103°]", "Te1": "4 O (3 at 1.87 to 2.03 and 1 at 2.28 Å)", "Te2": "5 O at 1.87 to 2.09 Å", "Te3": "3 O (1 at 1.86, 1 at 1.88 and 1 at 1.90 Å) [TeO₃ trigonal pyramid]", "O1": "1 Nb at 1.79 Å and 1 Te at 2.28 Å (Nb–O–Te 149°)", "O2, O3, O7 and O8": "1 Te at 1.87 to 1.98 Å and 1 Nb at 1.97 to 2.05 Å (Te–O–Nb 133 to 138°)", "O4, O5 and O6": "2 Te at 1.90 to 2.09 Å (119 to 132° apart)", "O9": "1 Te at 1.86 Å and 1 Nb at 2.21 Å (Te–O–Nb 118°)"}, "lowest_mixture_of_other_formulas": [{"formula": "Te4O9", "space_group": "R-3", "share_of_atoms": 0.5, "formation_energy_eV_per_atom": -1.032, "structure_is_from": "the Materials Project"}, {"formula": "Nb2O5", "space_group": "C2/c", "share_of_atoms": 0.269, "formation_energy_eV_per_atom": -2.889, "structure_is_from": "the Materials Project"}, {"formula": "TeO2", "space_group": "P4_32_12", "share_of_atoms": 0.231, "formation_energy_eV_per_atom": -1.056, "structure_is_from": "the Materials Project"}], "energy_above_that_mixture_meV_per_atom": 99}, "structure": {"cell": {"a": 13.608, "b": 7.012, "c": 9.464, "beta": 119.99}, "sites": [["Nb", "4a", 0, 0.2431, 0], ["Te", "4a", 0.0829, 0.2352, 0.4608], ["Te", "4a", 0.2306, 0.4872, 0.8189], ["Te", "4a", 0.3494, 0.0936, 0.0964], ["O", "4a", 0.0056, 0.1853, 0.1881], ["O", "4a", 0.0912, 0.0311, 0.9801], ["O", "4a", 0.1386, 0.3992, 0.0999], ["O", "4a", 0.1999, 0.2432, 0.7016], ["O", "4a", 0.2129, 0.2735, 0.4369], ["O", "4a", 0.3505, 0.3408, 0.0142], ["O", "4a", 0.3579, 0.3973, 0.33], ["O", "4a", 0.4026, 0.0246, 0.4691], ["O", "4a", 0.4912, 0.1243, 0.2821]], "relaxed_in": "r²SCAN", "before_relaxation": {"source": "a calculated one from the Alexandria database", "space_group": "Cc", "cell": {"a": 13.953, "b": 7.089, "c": 9.667, "beta": 120.63}, "sites": [["Nb", "4a", 0, 0.243, 0], ["Te", "4a", 0.0832, 0.238, 0.461], ["Te", "4a", 0.2313, 0.489, 0.8182], ["Te", "4a", 0.3499, 0.0915, 0.0941], ["O", "4a", 0.0074, 0.1868, 0.1886], ["O", "4a", 0.09, 0.0298, 0.981], ["O", "4a", 0.1375, 0.4, 0.0973], ["O", "4a", 0.1979, 0.2441, 0.7012], ["O", "4a", 0.2132, 0.2776, 0.4425], ["O", "4a", 0.3488, 0.3418, 0.0148], ["O", "4a", 0.3571, 0.3955, 0.3291], ["O", "4a", 0.4034, 0.022, 0.4677], ["O", "4a", 0.4903, 0.1213, 0.282]]}}, "notes_on_the_results": {"notes": ["Through its 6 O, Nb shares corners with 6 Te. Through its 4 O, Te1 shares corners with 2 Nb and 2 Te (Te–O–Te 119 to 122°). Through its 5 O, Te2 shares corners with 2 Nb and 3 Te (Te–O–Te 119 to 132°). Through its 3 O, Te3 shares corners with 2 Nb and 1 Te (Te–O–Te 132°).", "The band gap is direct, at the zone-boundary point k = (0.5, 0.5, −0.5). Here k is in the reciprocal axes of the conventional cell.", "Where a spin is spread over several atoms, as here, the gap in r²SCAN was typically about half of HSE06's in our tests.", "By the formula's charges, its Te has a partly filled s shell, so in the real crystal those ions may split into two valences, and have no moments. In our tests the lowest forms of BaBiO₃, SrBiO₃ and BiO₂ had two Bi sites and no moments."]}, "run_times": {"relaxation_and_ground_state": ["The learned potential PET-MAD, first guess at the structure, which DFT may not use (26 atoms): 23 s on 4 vCPUs (AMD EPYC).", "Our DFT code, r²SCAN single point, 20 runs (spin-polarised): from 11 s (26 atoms, 36 k-points, light settings) to 52 s (26 atoms, 108 k-points) on 16 vCPUs (AMD EPYC), summing to 8.0 min.", "Our DFT code, r²SCAN single point (26 atoms, 30 k-points, light settings): 20 s on 4 vCPUs (AMD EPYC).", "Our DFT code, r²SCAN relaxation, 2 runs (26 atoms, 48 k-points, spin-polarised): 46 s (9 steps) and 53 s (6 steps) on 16 vCPUs (AMD EPYC).", "Our DFT code, r²SCAN single point with band energies, 3 runs (26 atoms, spin-polarised): from 27 s (30 k-points, bands at 18 k-points) to 1.9 min (108 k-points, bands at 186 k-points) on 16 vCPUs (AMD EPYC), summing to 3.3 min.", "Our DFT code, r²SCAN+SOC single point with band energies (26 atoms, 30 k-points, bands at 18 k-points): 65 s on 16 vCPUs (AMD EPYC).", "Together these used 3.8 vCPU-hours."]}}